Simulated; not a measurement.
{"formula": "Sr3In4Ge2", "space_group": "C2/m", "property": "orbital make-up of the electronic states", "method": {"name": "r²SCAN, with Löwdin's projections of the states", "program": "our DFT code", "known_error": "In our tests on 61 crystals, our DFT code and VASP agreed within 0.05 eV on a centre and 1 point on a share nine times in ten, but another choice of orbitals often changes a share by 10 to 60% of itself, and typically moves a centre by 0.1 eV, or by 0.3 for an early metal's d and 0.7 for a metal's p."}, "notes": ["Our DFT code projects the states on free atoms' orbitals, made orthogonal by Löwdin's method, and our own script averages over energy, so counts and shares are approximate.", "A shell's centre is the mean energy of the middle 80% of its filled states, over all its element's atoms, and its marks are the means around their 10% and 90% points. Its count includes its share of the bonds, so a formally empty shell has one too.", "Energies are from the Fermi level, and states are counted down to −17 eV. A shell may have gaps between its marks, so its centre is a mean and needn't be a level. Weight in a distant band can pull a mark far out, and the centre too.", "Densities of states are of both spins, and are converged to about 5%, except beside narrow peaks and in dips. Those at the Fermi level are averaged over about 0.1 eV, so beside a steep edge they take in its tail.", "The rest of the states lies in shells that aren't named, such as most elements' outer s, or in no orbital, as between the atoms. Most metals' empty p shells aren't projected on, so their neighbours' counts and shares take in part of that weight.", "The empty d shell of Sr is projected on for the shares, and not for the counts.", "The d shell of Sr is wide enough to take in part of the neighbours' states, so its weight at the Fermi level can be too high.", "These states are calculated without spin–orbit coupling, which would split In 5p."], "values": {"filled_shells": {"In 5s": {"electrons_per_atom": 1.2, "centre_eV": -6.07, "lower_mark_eV": -8.8, "upper_mark_eV": -2.9}, "In 5p": {"electrons_per_atom": 2.3, "centre_eV": -2.85, "lower_mark_eV": -7.4, "upper_mark_eV": -0.9}, "Ge 4s": {"electrons_per_atom": 1.5, "centre_eV": -8.62, "lower_mark_eV": -9.6, "upper_mark_eV": -4.7}, "Ge 4p": {"electrons_per_atom": 3.4, "centre_eV": -2.37, "lower_mark_eV": -5.6, "upper_mark_eV": -1.0}}, "states_at_the_fermi_level_per_eV_per_atom": 0.19, "mean_states_per_eV_per_atom_in_ranges_from_the_fermi_level": {"−1.5 to 0 eV": 0.34, "−0.3 to 0 eV": 0.14, "0 to 0.3 eV": 0.28, "0 to 1.5 eV": 0.48}, "shares_at_the_fermi_level_percent": {"In 5p": 35, "Sr 4d": 29, "Ge 4p": 13, "In 5s": 10, "Ge 4s": 7, "the rest": 7}, "states_at_the_fermi_level_per_eV_per_atom_of_its_element": {"Sr 4d": 0.17, "In 5s": 0.042, "In 5p": 0.15, "Ge 4s": 0.058, "Ge 4p": 0.12}}, "structure": {"cell": {"a": 12.226, "b": 4.642, "c": 9.458, "beta": 106.85}, "sites": [["Sr", "2a", 0, 0, 0], ["Sr", "4i", 0.3126, 0, 0.3617], ["In", "4i", 0.007, 0, 0.3431], ["In", "4i", 0.2475, 0, 0.9106], ["Ge", "4i", 0.3826, 0, 0.7167]], "relaxed_in": "r²SCAN", "starting_structure": "a calculated one from the Alexandria database"}, "ground_state": {"method": "r²SCAN", "program": "our DFT code", "energy_above_hull_meV_per_atom": 37, "magnetic_order": "none"}, "notes_on_the_results": {"notes": ["Within 1.5 eV of the Fermi level the density of states, per eV and atom and averaged over about 0.1 eV, is highest (0.65) at +0.65 eV. Within 1.5 eV of the Fermi level it is lowest (0.12) at −0.20 eV."]}, "run_times": {"this_property": ["Our DFT code, r²SCAN single point with density of states, 2 runs (9 atoms, 256 k-points, 1,800-point k-mesh for the density of states): 55 to 64 s each on 16 vCPUs (AMD EPYC).", "Of these, the runs added for the analysis of the shells (methods run: r²SCAN) used 15 vCPU-minutes.", "Of these, the runs added for the analysis of the Fermi level (methods run: r²SCAN) used 17 vCPU-minutes.", "A calculation may also rest on runs that weren't added for it."]}}